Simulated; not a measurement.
{"formula": "ZrS2", "space_group": "P2_1/m", "property": "electric field gradients and quadrupole couplings", "method": {"name": "r²SCAN", "program": "dft", "known_error": "In our tests on 74 crystals, 83 quadrupole couplings of various elements lay typically 10% from the measured ones, and within 25% four times in five, though small ones can be far off."}, "notes": ["The gradients are for atoms at rest. Vzz is the tensor's principal value of largest size. A coupling is the size of eQVzz/h, for the isotope's tabulated quadrupole moment Q (Stone, IAEA, INDC(NDS)-0833, 2021). A site's number counts its element's sites in the structure's order.", "The remaining notes are on the crystal's structure and ground state.", "The gap in r²SCAN is typically 20 to 30% too narrow, by our tests."], "values": {"sites": {"Zr": {"Vzz_1e21_V_per_m2": -4.57, "asymmetry": 0.34, "isotope": "91Zr", "quadrupole_coupling_size_MHz": 19.5, "highest_NQR_line_MHz": 5.71}, "S1": {"Vzz_1e21_V_per_m2": 1.04, "asymmetry": 0.3, "Vzz_axis": "at 27° to its shortest bond (to Zr)", "isotope": "33S", "quadrupole_coupling_size_MHz": 1.75, "highest_NQR_line_MHz": 0.887}, "S2": {"Vzz_1e21_V_per_m2": -1.53, "asymmetry": 0.0, "Vzz_axis": "at 46° to its shortest bond (to Zr)", "isotope": "33S", "quadrupole_coupling_size_MHz": 2.58, "highest_NQR_line_MHz": 1.29}}}, "structure": {"cell": {"a": 5.102, "b": 3.85, "c": 6.597, "beta": 107.95}, "sites": [["Zr", "2e", 0.1395, 0.25, 0.2739], ["S", "2e", 0.725, 0.25, 0.4319], ["S", "2e", 0.7326, 0.25, 0.9337]], "relaxed_in": "r²SCAN", "starting_structure": "a calculated one from the Alexandria database"}, "ground_state": {"method": "r²SCAN", "program": "dft", "energy_above_hull_meV_per_atom": 27, "magnetic_order": "none"}, "notes_on_the_results": {"notes": ["By Löwdin's projections, S1's p orbital along the axis of Vzz holds 1.56 electrons, and the two across it 1.58 each on average; S2's p orbital along the axis of Vzz holds 1.58 electrons, and the two across it 1.52 each on average. These counts move charge from anions to cations, so they compare only between sites with like neighbours, and to about 0.03 electron. In our tests an imbalance of under 0.2 electron followed the gradient poorly.", "The remaining notes are on the crystal's structure and ground state.", "The crystal lies 27 meV per atom above another structure of this formula, one from the Materials Project in space group P-3m1."]}, "run_times": {"this_property": ["r²SCAN single point with electric field gradients (6 atoms, 300 k-points): 8 s on 4 vCPUs (AMD EPYC).", "r²SCAN single point (6 atoms, 300 k-points): 10 s on 4 vCPUs (AMD EPYC).", "Together these used 72 vCPU-seconds."]}}